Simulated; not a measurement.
{"property": "capture of carriers at a defect's level", "host": "α-quartz SiO₂", "formula": "SiO2", "space_group": "P3_221", "defect": "Mg on a site of Si next to an interstitial F", "symbol": "Mg_Si–F_i", "level": "(-2/-3)", "method": "Every value is calculated by DFT, and not measured, in our plane-wave PAW DFT code. Each is under its method's name: the screened hybrid HSE06; DD-r²SCAN, which is r²SCAN with a share of 1/ε∞ = 0.417 of unscreened exact exchange; the middle-range hybrid HISS; or plain r²SCAN, whose gap is too narrow. The cell has 144 sites, on r²SCAN's lattice, with one mean-value k-point and smooth cutoffs centred on 510 eV (HSE06 and HISS) and 570 eV (DD-r²SCAN and r²SCAN). Each charge's start came from a search of many sites, shapes and spins in r²SCAN and HSE06, on an earlier build. HSE06 relaxed those starts. To find two states that a downhill path joins, one charge's structure is then given the other charge and relaxed. Each method relaxed both states at those spins, and followed each along the line through the minima, with closed shells kept unpolarised. Lower electronic states were searched for at both minima's structures, and not at the other points. The points take a looser SCF tolerance than the default, which moved a test's energy by under 0.2 meV. Where the carrier leaves its orbital on the defect, the difference of the two curves is extended as a straight line. Levels have Kumagai and Oba's correction (Phys. Rev. B 89, 195205), and count from that method's own band edges. The ions beyond the cell are added, as a second vibration that a point charge displaces, to the relaxation energies, Huang–Rhys factors, light, barriers and cross-sections. Cross-sections follow Alkauskas, Yan and Van de Walle (Phys. Rev. B 90, 075202), on each method's anharmonic curves. All take HSE06's electron–phonon coupling with the bands within 26 meV of the edge, uncorrected for the cell's charge, and a point charge's Sommerfeld factor at HSE06's harmonic mean mass. That analysis is by our own code. There is no spin–orbit coupling, dispersion term, vibrational entropy or narrowing of the gap by vibrations.", "lab_check": {"result": "This kind missed most of the marks that were set before it was compared with measurements. Only its levels passed. The figures are HSE06's, mostly for Si, Ge and GaN, and no gate oxide or silicon nitride was checked.", "levels": "Passed in HSE06 and DD-r²SCAN, and missed in the other two. 55 of 57 were found, and missed by 0.13 eV on average (10% of the gap), and by up to 0.67. DD-r²SCAN's missed by 0.13, HISS's by 0.18 and r²SCAN's by 0.28. Differences within a host missed by 0.14 eV, which is 90% of their mean size, though those over 0.2 eV had the right sign in 93% of pairs. The only three in oxides (Ga₂O₃ and ZnO) were all about 0.4 eV too shallow (34 to 71% of their depth). HSE06's gaps of GaN and AlN are 8% too narrow, and the other hybrids' 5 to 16% too wide. Oxides' gaps may be further off.", "relaxation_energies": "Missed. 20 were too large by 0.17 eV on average (53% of the measured mean), as an offset and not a factor, and the other hybrids' were larger still. In GaN about 0.07 eV of that comes from how the measured ones are defined. Changes within a host were good to 28%, and those over 0.1 eV had the right sign in 96% of pairs. Ten phonon energies were 37% too low, largely as they leave out the ions beyond the cell.", "light": "Missed. All 16 energies were too low, by 0.45 eV on average (17%; DD-r²SCAN's missed by 12% and HISS's by 11%) and by up to 1.3 in ZnO, though changes over 0.2 eV within a host all had the right sign. Ten widths in GaN were within 11% on average, but their order was unreliable.", "cross_sections": "Missed badly. 30 of 44 got a value. The 16 that release under three times their relaxation energy were off by a median factor of 10, and by up to 10⁵. The other 14 were off by a median factor of about 6,000, and by up to 10¹⁰ or more, nearly all too low, as were all 7 at attractive centres.", "barriers": "Missed. The cross-sections' own had a value for only 11, which missed by 0.02 eV on average, or as much as their size. Of the 16 classical barriers on the curves, 8 were under 0.1 eV, and the rest were 0.12 to 2.3 eV. So a high barrier or a small cross-section here doesn't show that the real capture is slow."}, "known_error": "A random sample, of 69 levels of 25 defects, was repeated in HSE06 in a cell about twice as large, at one k-point. In gaps over 2 eV the levels moved by 0.3% of the gap on average, the relaxation energies by 1.5% of their mean and the barriers by 5% of theirs. In narrower gaps those were 1.3%, 7% and 27%, the last mostly in a few cases. Cross-sections typically moved under twofold, but at worst by over 10⁵ (in Ge). By the later, fuller set of those repeats, about one in nine distances between the minima, and one in seven Huang–Rhys factors, moved by 10% or more. Searching 26 crossings in all coordinates changed their barriers by about 20% of their mean, and lowered 5 by over 0.1 eV. In a small cell, VASP's HSE06 repeated 172 sums of the two relaxation energies to 0.3% of their mean in the wider gaps, and to 0.5% in the narrower. In one more it ended in another electronic state, and was 55% higher. A barrier that rests on an extended curve is rough. Searching 61 defects again, with three times the random moves, found a lower state at 7 of their 183 stable charges (4%).", "definitions": "Q is the mass-weighted distance along the straight line from the higher charge's minimum (x = 0) to the lower's (x = 1). A charge's relaxation energy is its energy at the other's structure above its own minimum. Its phonon energy is from the cell's curvature along Q about that minimum, and its Huang–Rhys factor counts the phonons in its relaxation. A barrier on the curves is the least classical energy at which the two states meet, with the carrier at its band's edge. Tunnelling or a crossing off the line can make a real activation energy far lower, and a repulsive centre's field adds to it. Marcus's is (released − λ)²/4λ, for the mean relaxation energy λ, where the two are within twofold. A capture is inverted if it releases more than the final charge's relaxation energy. Light's energies are vertical ones, between the level and that band's edge. They're given where they lie in the gap and both charges keep the carrier on the defect, and don't show that it glows. A width is at half height, for a Gaussian. It takes one vibration along the line for all those in the cell, and so is narrower than they would give wherever soft and stiff ones both take part. A cross-section is for direct capture by many phonons alone, into one final structure, and is the coefficient over √(3kT/m), with the density-of-states mass. It leaves out capture through excited or hydrogen-like states, other vibrations, Auger capture and light, so a real one can be far larger. The carrier is taken to be in its band, though many oxides trap holes by themselves. A host's atom between the sites, with an empty site beside it, has sometimes just swung aside by about 1 Å, with its bonds whole. A small v is a vacancy.", "notes_with_values_in_HSE06_unless_they_name_another_method": ["Some of these results are doubtful; see the notes after them."], "band_gap_eV": {"HSE06": 7.82, "DD-r²SCAN": 10.58, "HISS": 8.97, "r²SCAN": 6.61}, "level_above_valence_band_eV": {"HSE06": 5.45, "DD-r²SCAN": 7.39, "HISS": 6.21, "r²SCAN": 4.59}, "distance_between_the_minima_u½Å": {"HSE06": 4.59, "DD-r²SCAN": 5.22, "HISS": 4.91, "r²SCAN": 4.26}, "longest_move_of_an_atom_Å": {"HSE06": 0.69, "DD-r²SCAN": 0.79, "HISS": 0.73, "r²SCAN": 0.64}, "part_of_each_relaxation_energy_from_ions_beyond_the_cell_eV": 0.33, "states": [{"charge": -2, "net_spin_μB": 1, "structure_in_HSE06": "One O lies between the sites, with 1 Si at 1.66 Å, 1 F at 2.09 Å and 1 Mg at 2.19 Å. One F lies between the sites, with 1 Si at 1.76 Å, 1 Mg at 2.09 Å and 1 O at 2.09 Å. One Mg lies on a 4-fold site of Si, with 4 O at 1.89 to 2.19 Å and 1 F at 2.09 Å. A 2-fold site of O is empty, 1.07 Å from the O, 1.18 Å from the F and 1.48 Å from the Mg.", "relaxation_energy_eV": {"HSE06": 1.64, "DD-r²SCAN": 1.82, "HISS": 1.79, "r²SCAN": 1.38}, "phonon_energy_meV": {"HSE06": 26, "DD-r²SCAN": 25, "HISS": 25, "r²SCAN": 26}, "Huang_Rhys_factor": {"HSE06": 54.0, "DD-r²SCAN": 62.0, "HISS": 60.0, "r²SCAN": 43.0}}, {"charge": -3, "net_spin_μB": 0, "structure_in_HSE06": "One F lies between the sites, with 1 Si at 1.74 Å. One Mg lies 0.33 Å from a 4-fold site of Si, with 4 O at 1.90 to 1.92 Å. Those two atoms are 2.77 Å apart.", "relaxation_energy_eV": {"HSE06": 1.81, "DD-r²SCAN": 1.92, "HISS": 1.89, "r²SCAN": 1.7}, "phonon_energy_meV": {"HSE06": 27, "DD-r²SCAN": 26, "HISS": 26, "r²SCAN": 27}, "Huang_Rhys_factor": {"HSE06": 57.0, "DD-r²SCAN": 65.0, "HISS": 62.0, "r²SCAN": 53.0}}], "electron_capture": {"reaction": "Mg_Si–F_i(-2) + e⁻ → Mg_Si–F_i(-3)", "centre": "repulsive", "energy_released_eV": {"HSE06": 2.37, "DD-r²SCAN": 3.19, "HISS": 2.77, "r²SCAN": 2.02}, "barrier_on_the_curves_eV": {"HSE06": 0.06, "r²SCAN": 0.02}, "Marcus's_barrier_eV": {"HSE06": 0.06, "DD-r²SCAN": 0.23, "HISS": 0.12, "r²SCAN": 0.04}, "emitted_light_eV": {"HSE06": 0.57, "DD-r²SCAN": 1.26, "HISS": 0.88, "r²SCAN": 0.32}, "its_width_at_0_K_eV": {"DD-r²SCAN": 0.61, "HISS": 0.62}, "absorbed_light_that_frees_the_carrier_eV": {"HSE06": 4.02, "DD-r²SCAN": 5.0, "HISS": 4.55, "r²SCAN": 3.4}, "doubts_on_the_cross_section": "With the coupling at Mg_Si–F_i(-2) instead, HSE06 gives under 1e-24 cm². A point charge overstates the repulsion of so heavy or weakly screened a carrier.", "direct_multiphonon_cross_section_at_300_K_cm²": {"HSE06": 2.7e-23, "DD-r²SCAN": "under 1e-24", "HISS": 4.5e-24, "r²SCAN": 6.3e-23}, "in_HSE06": {"coupling_eV_per_u½Å": 0.018, "coupling_taken_at": "Mg_Si–F_i(-3)", "Sommerfeld_factor_at_300_K": 1.3e-08, "coefficient_at_300_K_cm³_per_s": 4.6e-16, "cross_section_cm²": {"150 K": "under 1e-24", "450 K": 4.4e-22}, "its_activation_energy_near_300_K_eV": 0.19}}, "hole_capture": {"reaction": "Mg_Si–F_i(-3) + h⁺ → Mg_Si–F_i(-2)", "centre": "attractive", "energy_released_eV": {"HSE06": 5.45, "DD-r²SCAN": 7.39, "HISS": 6.21, "r²SCAN": 4.59}, "barrier_rests_on_an_extended_curve_in": "HSE06, DD-r²SCAN and HISS", "barrier_on_the_curves_eV": {"HSE06": "over 2.5", "DD-r²SCAN": "over 2.5", "HISS": "over 2.5", "r²SCAN": "not found, as too few points count"}, "Marcus's_barrier_eV": {"HSE06": 2.01, "DD-r²SCAN": "over 2.5", "HISS": "over 2.5", "r²SCAN": 1.51}, "emitted_light_eV": {"HSE06": 3.81, "DD-r²SCAN": 5.58, "HISS": 4.42, "r²SCAN": 3.21}, "its_width_at_0_K_eV": {"HSE06": 0.59, "DD-r²SCAN": 0.61, "HISS": 0.62, "r²SCAN": 0.55}, "absorbed_light_that_frees_the_carrier_eV": {"HSE06": 7.26, "DD-r²SCAN": 9.32, "HISS": 8.09, "r²SCAN": 6.29}, "doubts_on_the_cross_section": "In HSE06 the capture releases over three times its relaxation energy, where one vibration gives far too little, and other routes usually take over. An attractive centre often captures much faster through its hydrogen-like states.", "direct_multiphonon_cross_section_at_300_K_cm²": {"HSE06": "under 1e-24", "DD-r²SCAN": "under 1e-24", "HISS": "under 1e-24"}, "in_HSE06": {"coupling_eV_per_u½Å": 0.027, "coupling_taken_at": "Mg_Si–F_i(-2)", "Sommerfeld_factor_at_300_K": 190.0}}, "agreement_between_methods": {"the_level_lies": {"in the gap's upper half": "HSE06, DD-r²SCAN, HISS and r²SCAN"}, "the_lower_barrier_on_the_curves_is": {"the electron's": "HSE06, DD-r²SCAN and HISS"}, "the_electron's_capture_is": {"inverted": "HSE06, DD-r²SCAN, HISS and r²SCAN"}, "the_hole's_capture_is": {"inverted": "HSE06, DD-r²SCAN, HISS and r²SCAN"}, "range_of_λ_among_the_hybrids_as_percent_of_its_mean": 8}, "atoms_in_HSE06": {"orbital_that_takes_the_carrier": "By Löwdin's projections at x = 0.5 and one k-point, which can make like atoms differ, it has 80% on O1 (mostly p), 9% on F1 (mostly p) and 6% on O5 (mostly p), and 0% on the half of the atoms that is furthest from the defect.", "bonds_and_near_distances_that_change_most_Å_from_-2_to_-3": ["F1–Mg1 2.094 → 2.771", "O1–Mg1 2.194 → 1.905", "Si1–O5 1.693 → 1.777", "Si1–O1 1.665 → 1.583", "Si1–O6 1.648 → 1.705", "Si1–O7 1.637 → 1.690"], "columns": "atom | place at x = 0, in Å from the defect's middle | move to x = 1, in Å | moments at x = 0 and 1, in μB | Bader charges likewise", "nearest_atoms": ["O1 | 0.32 0.91 0.71 | 0.06 -0.15 -0.19 | 0.80 0.00 | -0.95 -1.65", "F1 | 0.76 -0.83 -0.36 | 0.56 -0.39 -0.04 | 0.11 0.00 | -0.83 -0.90", "Mg1 | -1.20 -0.11 -0.50 | 0.06 0.16 0.10 | 0.01 0.00 | 1.76 1.75", "Si1 | 1.22 -0.37 1.28 | 0.06 -0.02 -0.14 | 0.02 0.00 | 3.35 3.33", "O2 | -1.82 1.54 -1.15 | -0.17 0.06 0.07 | 0.00 0.00 | -1.65 -1.66", "O3 | -2.26 -0.76 0.93 | -0.03 -0.01 -0.02 | 0.00 0.00 | -1.65 -1.65", "O4 | -1.41 -1.36 -1.92 | 0.13 0.14 0.08 | 0.00 0.00 | -1.65 -1.65", "O5 | 1.39 0.47 2.74 | 0.02 -0.10 0.00 | 0.05 0.00 | -1.64 -1.66", "O6 | 2.81 -0.53 0.87 | 0.17 0.13 0.12 | 0.00 0.00 | -1.67 -1.67", "O7 | 0.60 -1.75 1.89 | 0.04 -0.04 -0.07 | 0.00 0.00 | -1.67 -1.67", "O8 | -1.28 -3.73 -3.00 | -0.13 0.20 -0.08 | 0.00 0.00 | -1.69 -1.68"]}, "curves_in_HSE06": {"columns": "x | Q in u½Å | the cell's energy in eV above its own minimum, of Mg_Si–F_i(-2) | of Mg_Si–F_i(-3). Brackets mark a point that the curve leaves out, as one charge's electrons are changing their state there or before it, and a dash one that wasn't obtained.", "points": ["-0.94 | -4.32 | 2.667 | 6.352", "-0.75 | -3.45 | 1.463 | 4.788", "-0.54 | -2.50 | 0.658 | 3.532", "-0.31 | -1.40 | 0.179 | 2.470", "0.00 | 0.00 | 0.000 | 1.475", "0.17 | 0.76 | 0.042 | 1.050", "0.33 | 1.53 | 0.161 | 0.694", "0.50 | 2.29 | 0.350 | 0.405", "0.67 | 3.06 | 0.605 | 0.187", "0.83 | 3.82 | 0.927 | 0.049", "1.00 | 4.59 | 1.311 | 0.000", "1.29 | 5.90 | 2.048 | 0.159", "1.55 | 7.10 | (2.814) | 0.620", "1.81 | 8.29 | – | 1.415", "2.07 | 9.52 | – | 2.608"]}, "repeats": {"HSE06_in_72_sites_at_one_k_point": {"note": "An atom ended 0.3 Å from its start.", "level_above_valence_band_eV": 5.29, "distance_u½Å": 4.58, "relaxation_energies_eV": [1.61, 1.81], "barriers_eV": {"electron": 0.09, "hole": "over 2.5"}, "sum_of_that_cell's_own_two_relaxation_energies_at_those_structures_eV": {"HSE06 in our DFT code": 2.587, "HSE06 in VASP 6.6.1, at 600 eV": 2.581}}}, "host_crystal": {"primitive_cell_Å": ["4.9192 0.0000 0.0000", "-2.4596 4.2602 0.0000", "0.0000 0.0000 5.4160"], "supercell_matrix": [[-2, 1, 0], [-2, -3, 0], [2, 1, 2]], "nearest_image_Å": 13, "means_over_directions_in_r²SCAN": {"optical_permittivity": 2.4, "static_permittivity": 4.5, "mean_longitudinal_optical_phonon_meV": 124}, "masses_of_one_band_and_valley_in_HSE06": {"electron": {"density_of_states": 0.49, "harmonic_mean": 0.49}, "hole": {"density_of_states": 4.2, "harmonic_mean": 3.0}}}, "notes_on_the_results": {"notes_with_values_in_HSE06_unless_they_name_another_method": ["This Mg_Si–F_i(-3) lies 0.84 eV above the lowest that was found at that charge, and so is metastable. The level between the two charges' lowest states is at 4.61 eV from the valence band's edge.", "In Mg_Si–F_i(-3) the parts have moved apart.", "In the search for starts this pair at -3 lay above its separated parts at every Fermi level, so there it isn't bound, and would last only while they can't move.", "In HSE06, DD-r²SCAN, HISS and r²SCAN the charge correction of Mg_Si–F_i(-3) is large or fits poorly, so the level is less sure.", "In HSE06, DD-r²SCAN, HISS and r²SCAN an atom moves by over 0.6 Å, so one straight vibration describes the change only roughly.", "A level that involves a strongly relaxed state can depend on the cell. "]}, "run_times": ["HSE06 relaxation and search for lower electronic states in our DFT code, 4 runs (145 atoms): 17 to 29 s each on one H100.", "HSE06 in our DFT code: both charges' relaxations, the points of both curves, and the searches for lower electronic states, 2 runs (73 to 145 atoms): 100 to 132 s each on one H100.", "HSE06 relaxation of the perfect supercell, and band edges in the primitive cell, in our DFT code, 2 runs (72 to 144 atoms): 14 to 15 s each on one H200.", "HSE06 electron–phonon couplings with the band edges in our DFT code (145 atoms): 116 s on one H100.", "DD-r²SCAN in our DFT code: both charges' relaxations, the points of both curves, and the searches for lower electronic states (145 atoms): 361 s on one H100.", "DD-r²SCAN relaxation of the perfect supercell, and band edges in the primitive cell, in our DFT code (144 atoms): 16 s on one H200.", "HISS in our DFT code: both charges' relaxations, the points of both curves, and the searches for lower electronic states (145 atoms): 240 s on one H100.", "HISS relaxation of the perfect supercell, and band edges in the primitive cell, in our DFT code (144 atoms): 24 s on one H200.", "r²SCAN in our DFT code: both charges' relaxations, the points of both curves, and the searches for lower electronic states (145 atoms): 686 s on 32 vCPUs (AMD EPYC 9755).", "r²SCAN relaxation of the perfect supercell, and band edges in the primitive cell, in our DFT code (144 atoms): 10 s on 32 vCPUs (AMD EPYC)."]}